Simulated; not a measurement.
{"formula": "CaGa2Se4", "space_group": "I422", "property": "point defect", "of": {"defect": "Se vacancy"}, "method": {"name": "r²SCAN+rVV10 supercell at one k-point, searched from several starting structures in PBEsol, corrected for its size, and set against HSE06's band edges", "program": "VASP 6.6.1, with our DFT code for the band edges and the permittivity, and pydefect 0.10.1 for the correction", "known_error": "Seven anion vacancies' levels were 0.6 eV from measured ones on average; formation energies were 0.5 eV off for Schottky and Frenkel pairs, nearly all in halides, and a like calculation of neutral oxygen vacancies was 0.8 eV off."}, "notes": ["Charges from +2 to −2 were calculated, in a supercell of 56 atoms whose images lie 12.3 Å apart. There, at one mean-value k-point, away from Γ, VASP relaxed 14 defect structures with PBEsol, and then, with r²SCAN+rVV10, the best at each charge that the defect held. A relaxation stops, often at its first step in the second functional, once it is predicted to gain under 4 meV more in the first or 8 meV in the second, and that gain is counted. One that runs out of steps may have up to 50 meV left. The size correction (after Kumagai and Oba) uses a static permittivity of 11.6 to 18.2 by axis.", "The remaining notes are on the crystal's structure and ground state.", "The gap in r²SCAN+rVV10 is typically 20 to 30% too narrow, by our tests."], "caution": "Some of these results are doubtful; see the notes after them.", "values": {"host_band_gap_eV": 2.63, "stable_charges": [2, 0, -2], "further_charges_may_be_stable": true, "transition_levels": [{"charges": "+2/0", "above_valence_band_eV": 0.86, "below_conduction_band_eV": 1.76}, {"charges": "0/-2", "above_valence_band_eV": 2.1, "below_conduction_band_eV": 0.53}], "formation_energy_with_fermi_level_at_valence_band_top_eV": {"+2": 0.19, "+1": 1.22, "0": 1.92, "-1": 4.02, "-2": 6.11}, "formation_energy_with_fermi_level_in_mid_gap_eV": 1.92, "growth_for_these_energies": {"favours_the_defect": "most", "chemical_potentials_from_elements_at_0_K_eV": {"Se": -0.77}, "in_equilibrium_with": ["the phases into which the crystal would decompose, in its place", "solid Ga₂Se₃ from the Materials Project", "solid GaSe from the Materials Project"]}, "opposite_growth": {"chemical_potentials_from_elements_at_0_K_eV": {"Se": 0.0}, "in_equilibrium_with": ["the phases into which the crystal would decompose, in its place", "elemental Se"], "adds_to_formation_energy_eV": 0.77}, "capture_of_a_carrier": {"charge_before": 2, "captures": "electron", "zero_phonon_line_eV": 1.6, "relaxation_energy_eV": 1.18, "mean_phonon_energy_meV": 7, "huang_rhys_factor": 158.4, "classical_barrier_to_nonradiative_capture_eV": 0.04, "emission_peak_if_radiative_eV": null, "emission_width_at_300_K_eV": null}}, "structure": {"cell": {"a": 7.487, "c": 6.196}, "sites": [["Ca", "2a", 0, 0, 0], ["Ga", "4c", 0, 0.5, 0], ["Se", "8j", 0.1749, 0.6749, 0.25]], "relaxed_in": "r²SCAN+rVV10", "starting_structure": "a calculated one from the Alexandria database"}, "ground_state": {"method": "r²SCAN+rVV10", "program": "our DFT code", "energy_above_hull_meV_per_atom": 34, "magnetic_order": "none"}, "notes_on_the_results": {"notes": ["Aligned by the mean electrostatic potential, HSE06's valence-band top lies 0.27 eV below r²SCAN+rVV10's, and its conduction-band bottom 0.32 eV above r²SCAN+rVV10's, whose gap is 2.04 eV with the supercell's settings. Unless it is said below, a deep level stays put while those edges move, so its depth changes by that edge's shift.", "The level (+2/0) takes more than one electron at once (negative U), and there the charge +1 lies 0.16 eV higher. The level (0/−2) takes more than one electron at once, but there the charge −1 lies 0.01 eV higher, so near that a negative U isn't shown.", "At a charge of +2, its 2 nearest Ga (at first 2.41 Å away) move about 0.9 Å outwards. At a charge of 0, its 2 nearest Ga (at first 2.41 Å away) move about 0.25 Å inwards. At a charge of −2, its 2 nearest Ga (at first 2.41 Å away) move about 0.55 Å inwards.", "These energies put the crystal 25 meV per atom above its competing phases of other formulas, which is within the functional's error, so it is taken as level with them, which narrows the chemical potentials' range or fixes them.", "At a charge of +2 the defect can capture an electron from the conduction-band bottom, which frees 1.60 eV. The atoms then move, by 10.1 amu^½ Å in mass-weighted distance, and give 1.18 eV to phonons, so the emission peaks at 0.42 eV. Of that relaxation, 0.16 eV is the correction for the cell's size, mostly for the ions' polarisation beyond it. The motion and its forces are only those within the cell. By the forces that set off that motion, the phonons' mean energy is 7 meV, and so the Huang–Rhys factor is 158. That makes the band 0.22 eV wide at half its height in the cold, and 0.58 eV at 300 K. The two states' parabolas cross 0.04 eV up, which is the classical barrier to capture without light. Any error in HSE06's gap passes into these energies. This capture is at the level (+2/+1), 1.03 eV above the valence-band top and 1.60 eV below the conduction-band bottom. That isn't among the levels above, since the state at a charge of +1 misses being stable by 0.16 eV where it comes nearest. In that state, with one unpaired electron and 65% of the atoms' spin on one Se and two Ga, its 2 nearest Ga (at first 2.41 Å away) move about 0.05 Å outwards. Stiff modes rule the phonons' mean energy, so the Huang–Rhys factor is a lower bound. By these energies so much of what the capture frees goes to phonons that it would hardly give light, so its peak and width are only for information. In our tests in GaN, this method's emission peaks were 0.15 to 0.9 eV too low.", "HSE06 often makes so wide a gap too narrow, by a few tenths of an eV or, in the widest, by over 2 eV, so levels may lie further from one edge or both than is given, and one just inside the true gap may be missed. The edges' error also passes into the formation energies of charged states, and of those with a shallow or localised carrier.", "The remaining notes are on the crystal's structure and ground state.", "The crystal lies 34 meV per atom above another structure of this formula, a measured one (COD 1537523) in space group Fddd."]}, "run_times": {"this_property": ["Our DFT code, r²SCAN single point, 2 runs (7 atoms): 6 s (45 k-points) and 11 s (6×6×6 k-mesh) on 4 vCPUs (AMD EPYC).", "Our DFT code, r²SCAN single point with band energies, 4 runs (7 atoms): from 4 s (5×5×5 k-mesh, bands at 4 k-points) to 14 s (45 k-points, bands at 61 k-points) on 4 vCPUs (AMD EPYC), summing to 35 s.", "Our DFT code, HSE06 single point with band energies (7 atoms, 45 k-points, bands at 6 k-points): 69 s on 16 vCPUs (Intel Xeon).", "Our DFT code, r²SCAN DFPT Γ-point phonons, permittivity and Born charges with their ground state (7 atoms, 5×5×5 k-mesh, further k-points of its own for the field's response): 53 s on 16 vCPUs (Intel Xeon).", "pydefect, finite-size charge corrections, 16 runs: 2 to 3 s each on 4 vCPUs (AMD EPYC), summing to 43 s.", "Its runs, timed or not, include those on the perfect crystal, and any on an element, but not those behind its hull of competing phases."]}}